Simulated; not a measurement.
{"formula": "C12H8Cl2N2O2Os", "space_group": "Pc", "property": "band gap", "method": {"name": "HSE06, without phonons or spin–orbit coupling, but for the values that name the coupling", "program": "dft", "known_error": ""}, "notes": ["If this gap lies between the filled and the empty d levels of Os, excitations within that shell can absorb light far below it.", "The change that spin–orbit coupling makes to the gap is from HSE06 made self-consistent with it.", "Coordinates of k are in the reciprocal axes of the conventional cell."], "structure": {"cell": {"a": 8.1, "b": 6.789, "c": 12.966, "beta": 113.48}, "sites": [["N", "2a", 0, 0.0604, 0], ["N", "2a", 0.0127, 0.3949, 0.8987], ["H", "2a", 0.1355, 0.1698, 0.6045], ["H", "2a", 0.165, 0.3873, 0.3664], ["H", "2a", 0.55, 0.1148, 0.8725], ["H", "2a", 0.5602, 0.3808, 0.8019], ["H", "2a", 0.5596, 0.1941, 0.4717], ["H", "2a", 0.5928, 0.3064, 0.2196], ["H", "2a", 0.8614, 0.3414, 0.5929], ["H", "2a", 0.9057, 0.1878, 0.2492], ["Os", "2a", 0.231, 0.2175, 0.0056], ["C", "2a", 0.0046, 0.109, 0.5543], ["C", "2a", 0.03, 0.4357, 0.351], ["C", "2a", 0.3971, 0.0388, 0.0993], ["C", "2a", 0.4174, 0.3721, 1.0017], ["C", "2a", 0.6788, 0.052, 0.9251], ["C", "2a", 0.6841, 0.1229, 0.4813], ["C", "2a", 0.6931, 0.4334, 0.8156], ["C", "2a", 0.7121, 0.3902, 0.268], ["C", "2a", 0.8389, 0.1421, 0.9361], ["C", "2a", 0.8458, 0.3278, 0.881], ["C", "2a", 0.8496, 0.2045, 0.5476], ["C", "2a", 0.8826, 0.3243, 0.2845], ["O", "2a", 0.4967, 0.076, 0.6566], ["O", "2a", 0.5334, 0.4684, 0.9996], ["Cl", "2a", 0.2025, 0.0428, 0.8379], ["Cl", "2a", 0.2103, 0.4064, 0.1573]], "relaxed_in": "r²SCAN+rVV10", "starting_structure": "a measured one from the Crystallography Open Database"}, "values": {"band_gap_eV": 3.02, "gap_type": "indirect", "valence_top_at": "Γ", "conduction_bottom_at": "zone-boundary point k = (0.5, 0.5, 0)", "least_direct_gap_eV": 3.07, "least_direct_gap_at": "zone-boundary point k = (0.5, 0.5, 0)", "band_gap_with_spin_orbit_eV": 2.94, "least_direct_gap_with_spin_orbit_eV": 2.98}, "ground_state": {"method": "r²SCAN+rVV10", "program": "dft", "energy_above_hull_meV_per_atom": 218, "band_gap_eV": 2.15, "band_gap_with_spin_orbit_eV": 2.09, "magnetic_order": "none"}, "run_times": {"this_property": ["HSE06 single point with band energies (54 atoms, 18 k-points, bands at 6 k-points): 57 s on 32 vCPUs (Intel Xeon).", "HSE06 single point with band energies (54 atoms, 9 k-points, bands at 1 k-point): 48 s on 16 vCPUs (Intel Xeon).", "HSE06+SOC single point with band energies (54 atoms, 9 k-points, bands at 1 k-point): 3.1 min on 32 vCPUs (Intel Xeon).", "Together these used 2.4 vCPU-hours."]}}